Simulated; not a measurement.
{"formula": "CaIrPdGe2", "space_group": "I-4m2", "property": "Mössbauer parameters", "of": {"nucleus": "193Ir"}, "method": {"name": "r²SCAN", "program": "dft", "known_error": "These runs use's own PAW data, which differ from the ground state's."}, "notes": ["Spin–orbit coupling is left out, which can move the gradients at and beside Ir. In our tests it moved some heavy elements' by next to nothing, and Bi's in Bi₂Se₃ by over half."], "values": {"sites": {"Ir": {"isomer_shift_mm_per_s": -0.5, "quadrupole_splitting_mm_per_s": -1.46, "Vzz_1e21_V_per_m2": -9.47, "asymmetry": 0, "Vzz_axis": "along c"}}}, "structure": {"cell": {"a": 4.189, "c": 10.406}, "sites": [["Ca", "2a", 0, 0, 0], ["Ir", "2c", 0, 0.5, 0.25], ["Pd", "2d", 0, 0.5, 0.75], ["Ge", "4e", 0, 0, 0.3767]], "relaxed_in": "r²SCAN", "starting_structure": "a calculated one from the Alexandria database"}, "ground_state": {"method": "r²SCAN", "program": "dft", "energy_above_hull_meV_per_atom": 41, "magnetic_order": "none"}, "notes_on_the_results": {"notes": ["The parameters are for atoms at rest. Velocities are for the γ ray of 73 keV. The splitting has the sign of eQVzz, for the ground level's tabulated quadrupole moment Q of +751 mb (Stone, IAEA, INDC(NDS)-0833, 2021).", "By Löwdin's projections in the DFT code, Ir's d orbitals hold 8.14 electrons, and dxy + dx²−y² − (dxz + dyz)/2 − dz² is −0.13, with z along the axis of Vzz. These counts move charge from anions to cations, so they compare only between sites with like neighbours, and to about 0.03 electron. A positive imbalance makes Vzz more positive, but uneven p orbitals, which aren't counted, often outweigh it.", "The isomer shift is against Ir metal, from the density at the nucleus by a straight line that is fitted to the measured shifts of 7 sites. So few sites make the known error itself unsure, and five of them are complex ions, which we calculated in salts of our own choice."]}, "run_times": {"this_property": ["r²SCAN single point with electric field gradients (5 atoms, 4,608 k-points): 1.8 min on 4 vCPUs (Intel Xeon).", "r²SCAN single point with electric field gradients on a coarser k-mesh as a check (5 atoms, 2,025 k-points): 21 s on 4 vCPUs (Intel Xeon).", "r²SCAN single point (5 atoms, 972 k-points): 13 s on 4 vCPUs (AMD EPYC).", "Together these used 9.5 vCPU-minutes."]}}